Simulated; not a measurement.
{"formula": "TiCu", "space_group": "P4/nmm", "property": "Bader charges", "method": {"name": "r²SCAN, with Bader's analysis of the density", "program": "our DFT code", "known_error": "In our tests on over 100 crystals, our DFT code's and VASP's mean charges of an element differed by 0.01 e in the median, and by about 0.3 e at most, in perchlorates, where our DFT code's match a calculation with all the electrons."}, "notes": ["A Bader charge is not an oxidation state: in a salt it's usually smaller, and in an alloy it also counts how the atoms share the space.", "Our own script averages the atoms' charges, and gives any maximum of the density on a bond between two like atoms of a non-metal or metalloid to those atoms.", "Electrons between the atoms, as in an electride, count as an atom's unless the density has a maximum there."], "caution": "Some of these results are doubtful; see the notes after them.", "values": {"mean_charges_e": {"Ti": null, "Cu": -0.74}, "mean_basin_volumes_Å3": {"Ti": 12.5, "Cu": 15.2}, "electrons_outside_the_atoms_per_formula_unit": null}, "structure": {"origin_choice": 2, "cell": {"a": 3.1, "c": 5.868}, "sites": [["Ti", "2c", 0.25, 0.25, 0.1459], ["Cu", "2c", 0.25, 0.25, 0.6092]], "relaxed_in": "r²SCAN", "starting_structure": "a measured one from the Crystallography Open Database"}, "ground_state": {"method": "r²SCAN", "program": "our DFT code", "energy_above_hull_meV_per_atom": 0, "magnetic_order": "none"}, "notes_on_the_results": {"notes": ["The density has maxima away from the nuclei, whose 0.10 electrons per formula unit belong to no atom.", "Some are so faint that a small change of the density could remove them. Ti has +0.84 e with them and about +0.74 without, so its charge is not settled.", "The remaining notes are on the crystal's structure and ground state.", "Learned potentials relaxed some other structures of this formula and put them higher, and DFT didn't calculate them, so one may still be lower."]}, "run_times": {"this_property": ["Our DFT code, r²SCAN single point with Bader charges (4 atoms, 3,600 k-points): 47 s on 4 vCPUs (Intel Xeon)."]}}